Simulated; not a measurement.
{"material": "amorphous SiO₂/largely crystalline HfO₂ with an oxide layer of 75% Y and 25% Gd", "family": "dipole layers between amorphous silica and largely crystalline hafnia", "design": {"dopant": "Y", "codopant": "Gd", "share": 25}, "added_cations_1e14_per_cm2": {"Gd": 1.81, "Y": 5.44}, "method": "Learned potentials made this structure. NEP89 quenched the two films, and PET-MAD relaxed them, and then, with every mass set to 25 u, melted the middle of the stack at 5000 K, held it at 3200 K for 4.5 ps, cooled it to 1400 K in 9 ps and then to 100 K, and relaxed it. r²SCAN in VASP at 420 eV (PAW, Γ point, dipole correction) then relaxed it for up to 12 steps, towards 0.12 eV/Å. Atoms tagged 0 stayed where the potentials put them, and those tagged 2 moved as one body. A threshold shift is the vacuum step of a blank, which is the same stack with a layer of HfO₂, less this stack's. The learned potential is poor for open 4f shells, so it melted Y in place of Gd, and only the DFT relaxation tells the two apart. There Gd is trivalent, with its 4f electrons held in the core, so their levels are left out of the gap. Our DFT code has no PAW file of Eu, Gd or Yb with 4f in the core, so VASP calculated these cells. The undoped ones are our DFT code's.", "check_against_measurements": "This method missed its check: for six elements, differences between mean shifts were 0.32 V off, where 0.25 was allowed and predicting no change gives 0.44. That supports a large change's direction, and not its size. The other quantities are unchecked. Measured with Gd alone, in other stacks: about −0.35 V from a cap of unknown dose, though +0.11 V without the gate's silicon overlayer (Caraveo-Frescas et al., Applied Physics Letters, 2012). Measured with Y alone, in other stacks: −0.14 V for 0.1 nm of its oxide, and −0.22 V for 0.7 nm (Zheng et al., IEEE Transactions on Electron Devices, 2022).", "limits": "There is no silicon channel, gate metal or fixed charge, and the layer was put at the interface by hand. The potentials have no explicit long-range electrostatics. PET-MAD's energies favour large dipoles more than r²SCAN's do, so it probably exaggerates differences between layers. The slab's free faces can set its gap. The melt's height is fixed by an assumed volume for each oxide, which the added thickness mostly repeats.", "note": "This is one small glass. Its step scatters from glass to glass by 0.6 to 1.2 V, depending on the layer, so only the mean of many is a prediction. A state's shares are of its weight inside VASP's PAW spheres, and another division would give other shares.", "zero_of_the_shifts": "The blank only adds HfO₂ to HfO₂, which should shift nothing, yet its vacuum step lies 0.26 ± 0.05 V from that of the stack with no layer, for an unknown cause. So the zero of these shifts is unsure by about that much, and those from the blank were mostly more negative than the measured ones.", "threshold_shift_of_all_cells_V": {"mean": -0.417, "standard_error": 0.066, "cells": 128, "mean_from_the_stack_with_no_layer": -0.152}, "r2SCAN": {"vacuum_step_hafnia_less_silica_eV": -0.968, "slab_gap_eV": 4.451, "highest_filled_state_shares": {"O": 0.93, "Si": 0.0, "Hf": 0.03, "Gd": 0.01, "Y": 0.03}, "lowest_empty_state_shares": {"O": 0.15, "Si": 0.0, "Hf": 0.85, "Gd": 0.0, "Y": 0.0}, "threshold_shift_V": 0.002, "largest_force_left_eV_per_angstrom": 0.396, "dopants": {"Gd": {"effective_coordination_number": 5.11, "oxygen_bond_angstrom": 2.302, "share_of_its_oxygens_on_Si": 0.33, "share_of_its_oxygens_on_Hf": 0.67}, "Y": {"effective_coordination_number": 5.55, "oxygen_bond_angstrom": 2.262, "share_of_its_oxygens_on_Si": 0.35, "share_of_its_oxygens_on_Hf": 0.65}}, "Si_O_Si_bridges": 43, "oxygens_on_one_Si": 10, "O_O_bonds": 0}, "HSE06_on_that_structure": {"slab_gap_eV": 5.531}, "structure_from_the_learned_potentials": {"cell_angstrom": [10.5, 10.5, 29.0], "elements": "O Si Si Si O O O Si O O O O O O O Si O O Si Si O O Si O O Si O O Si O Si O Si O Si O O O Si O O O O O Si Si O O O Si O O O O Si O O Si O O O O O Si O Si O Si Si Si O O O O Hf O O O Hf Hf O Hf O Hf Hf O O Hf O O O O Hf O O O O Hf Hf O O O Hf O O Hf O O O O Hf O Hf Hf O O Hf Hf Hf O O O O O O O O O Hf O O Hf Hf Hf Hf O O O O Hf O O O O Gd O Y O O Y Y O O O Gd O O Y O O Y O Y O", "tags": "00010101100101010011101101110001011110000001000010010101011110101100010112121211111222221212111212222222112122211212121121221211112122121122211111111111111111111111", "positions_angstrom": [[7.743, 0.365, 5.532], [9.655, 6.299, 8.151], [7.18, 1.645, 6.408], [8.608, 7.191, 10.822], [1.966, 5.513, 5.734], [2.886, 3.958, 9.725], [10.245, 7.582, 7.366], [2.147, 9.188, 10.301], [1.603, 0.134, 10.856], [6.762, 8.245, 5.338], [7.498, 1.3, 7.986], [9.566, 0.687, 10.228], [8.402, 5.485, 7.501], [3.6, 3.404, 12.176], [0.429, 5.288, 8.073], [8.495, 10.407, 14.213], [3.124, 0.401, 6.759], [3.268, 7.054, 7.497], [2.454, 7.418, 11.877], [3.656, 4.539, 11.036], [7.151, 6.762, 10.298], [9.973, 4.476, 5.781], [5.666, 6.428, 10.851], [5.587, 7.094, 12.301], [5.882, 6.712, 7.325], [9.408, 5.724, 13.501], [8.956, 8.743, 10.951], [7.149, 10.302, 10.134], [1.796, 0.036, 7.629], [5.55, 1.588, 6.208], [4.544, 6.226, 8.083], [1.238, 7.91, 10.822], [3.195, 3.532, 8.175], [9.542, 6.541, 9.719], [0.297, 3.107, 12.753], [9.69, 2.537, 13.806], [0.007, 4.733, 12.776], [1.057, 1.199, 8.523], [6.973, 10.341, 8.534], [4.412, 6.795, 5.199], [4.245, 4.676, 7.701], [9.366, 8.758, 5.347], [4.045, 2.17, 8.284], [5.265, 4.826, 10.93], [7.913, 9.271, 5.927], [8.308, 4.665, 6.103], [7.144, 5.593, 5.3], [2.264, 9.379, 8.674], [2.879, 5.876, 11.536], [2.872, 6.86, 5.919], [5.365, 10.351, 8.176], [4.677, 6.787, 9.591], [7.734, 9.245, 7.576], [3.397, 8.685, 11.267], [6.051, 6.814, 5.714], [0.525, 2.5, 11.238], [7.751, 3.126, 6.077], [8.51, 10.27, 11.033], [9.996, 10.452, 14.92], [1.666, 2.859, 13.66], [2.146, 7.507, 13.436], [1.903, 3.441, 7.163], [10.142, 6.563, 14.68], [0.908, 4.65, 6.64], [8.021, 5.12, 14.099], [3.284, 3.318, 13.741], [0.64, 10.018, 6.658], [0.274, 8.526, 6.167], [4.538, 0.976, 7.326], [0.6, 1.204, 10.165], [1.712, 7.989, 5.529], [8.346, 0.209, 12.593], [6.73, 6.727, 16.273], [2.128, 5.698, 21.98], [9.94, 2.124, 19.675], [10.101, 2.202, 21.773], [8.085, 8.851, 14.51], [2.129, 9.198, 21.983], [4.665, 2.168, 19.713], [4.545, 5.678, 19.763], [5.804, 3.76, 16.015], [9.82, 5.697, 19.649], [3.444, 7.39, 19.787], [3.595, 9.197, 23.38], [6.259, 0.454, 22.278], [7.374, 2.205, 21.981], [4.846, 5.703, 21.796], [6.259, 7.452, 22.279], [3.442, 0.458, 19.808], [4.89, 0.451, 23.753], [3.509, 3.984, 19.768], [7.705, 3.954, 23.797], [9.773, 9.222, 19.607], [6.036, 3.873, 20.143], [0.664, 3.947, 20.076], [7.372, 9.204, 21.984], [3.321, 5.854, 17.544], [3.594, 2.196, 23.38], [8.851, 2.202, 23.361], [10.144, 7.452, 23.728], [7.703, 0.455, 23.796], [10.1, 5.701, 21.773], [3.594, 5.697, 23.378], [4.846, 9.202, 21.797], [0.727, 7.539, 20.106], [2.033, 0.414, 18.347], [2.446, 7.446, 23.797], [8.746, 0.513, 19.25], [2.447, 3.947, 23.796], [4.89, 7.448, 23.754], [1.015, 0.447, 22.261], [5.82, 5.526, 18.204], [1.952, 7.512, 18.381], [1.015, 3.947, 22.259], [8.394, 5.615, 18.162], [2.446, 0.447, 23.801], [7.26, 3.903, 18.37], [8.851, 5.701, 23.361], [4.957, 5.673, 16.278], [5.92, 0.429, 20.153], [10.145, 3.949, 23.729], [8.693, 7.504, 19.802], [10.142, 0.452, 23.729], [4.89, 3.951, 23.755], [5.999, 7.38, 20.109], [4.847, 2.204, 21.798], [8.689, 3.718, 19.753], [3.277, 9.184, 17.993], [4.703, 9.225, 19.669], [1.7, 7.805, 16.261], [2.129, 2.196, 21.983], [7.216, 7.339, 18.288], [1.014, 7.448, 22.259], [8.85, 9.202, 23.361], [4.574, 2.007, 16.359], [7.374, 5.702, 21.982], [0.663, 5.918, 18.169], [8.394, 2.814, 17.05], [7.705, 7.452, 23.795], [6.259, 3.953, 22.279], [10.1, 9.202, 21.773], [5.955, 2.161, 18.084], [0.729, 0.432, 20.123], [3.595, 4.683, 14.592], [7.188, 0.259, 17.527], [8.575, 8.823, 17.584], [1.885, 4.023, 18.176], [4.513, 7.295, 15.187], [8.799, 6.703, 12.358], [3.5, 9.183, 15.762], [6.729, 7.209, 14.097], [5.166, 0.189, 16.269], [2.213, 0.513, 16.236], [3.342, 2.189, 17.938], [1.814, 5.988, 15.035], [0.634, 1.991, 18.015], [6.012, 9.018, 18.165], [0.624, 1.972, 15.652], [0.653, 9.255, 18.113], [4.014, 2.09, 14.452], [10.041, 8.484, 15.948], [1.321, 3.966, 16.075], [7.781, 3.115, 15.037], [7.571, 0.917, 15.09]]}, "structure_after_r2SCAN": {"cell_angstrom": [10.5, 10.5, 29.0], "elements": "O Si Si Si O O O Si O O O O O O O Si O O Si Si O O Si O O Si O O Si O Si O Si O Si O O O Si O O O O O Si Si O O O Si O O O O Si O O Si O O O O O Si O Si O Si Si Si O O O O Hf O O O Hf Hf O Hf O Hf Hf O O Hf O O O O Hf O O O O Hf Hf O O O Hf O O Hf O O O O Hf O Hf Hf O O Hf Hf Hf O O O O O O O O O Hf O O Hf Hf Hf Hf O O O O Hf O O O O Gd O Y O O Y Y O O O Gd O O Y O O Y O Y O", "tags": "00010101100101010011101101110001011110000001000010010101011110101100010112121211111222221212111212222222112122211212121121221211112122121122211111111111111111111111", "positions_angstrom": [[7.743, 0.365, 5.532], [9.655, 6.299, 8.151], [7.18, 1.645, 6.408], [8.525, 7.021, 10.807], [1.966, 5.513, 5.734], [2.827, 3.947, 9.701], [10.245, 7.582, 7.366], [2.123, 9.073, 10.282], [1.537, -0.005, 10.848], [6.762, 8.245, 5.338], [7.498, 1.3, 7.986], [9.537, 0.43, 10.245], [8.402, 5.485, 7.501], [3.621, 3.082, 12.002], [0.429, 5.288, 8.073], [8.003, 9.987, 14.137], [3.124, 0.401, 6.759], [3.268, 7.054, 7.497], [2.444, 7.275, 11.856], [3.621, 4.38, 11.042], [7.089, 6.598, 10.238], [9.973, 4.476, 5.781], [5.605, 6.318, 10.812], [5.463, 7.021, 12.221], [5.882, 6.712, 7.325], [9.315, 5.32, 13.351], [8.81, 8.556, 11.1], [7.093, 10.2, 10.119], [1.796, 0.036, 7.629], [5.55, 1.588, 6.208], [4.544, 6.226, 8.083], [1.24, 7.758, 10.782], [3.195, 3.532, 8.175], [9.527, 6.526, 9.701], [0.276, 2.735, 12.596], [9.666, 2.054, 13.534], [0.078, 4.373, 12.808], [1.057, 1.199, 8.523], [6.973, 10.341, 8.534], [4.412, 6.795, 5.199], [4.245, 4.676, 7.701], [9.366, 8.758, 5.347], [4.045, 2.17, 8.284], [5.212, 4.719, 10.913], [7.913, 9.271, 5.927], [8.308, 4.665, 6.103], [7.144, 5.593, 5.3], [2.264, 9.379, 8.674], [2.84, 5.684, 11.652], [2.872, 6.86, 5.919], [5.365, 10.351, 8.176], [4.607, 6.732, 9.599], [7.734, 9.245, 7.576], [3.377, 8.55, 11.225], [6.051, 6.814, 5.714], [0.434, 2.396, 11.02], [7.751, 3.126, 6.077], [8.412, 10.093, 11.052], [9.443, 10.083, 14.931], [1.658, 2.267, 13.358], [2.153, 7.413, 13.424], [1.903, 3.441, 7.163], [9.996, 6.164, 14.536], [0.908, 4.65, 6.64], [7.957, 4.589, 13.793], [3.271, 2.625, 13.503], [0.64, 10.018, 6.658], [0.274, 8.526, 6.167], [4.538, 0.976, 7.326], [0.537, 1.041, 10.102], [1.712, 7.989, 5.529], [8.085, 0.02, 12.577], [6.699, 5.86, 16.002], [2.105, 4.7, 21.55], [9.957, 1.19, 19.285], [10.078, 1.204, 21.343], [7.643, 8.444, 14.358], [2.106, 8.2, 21.553], [4.666, 1.221, 19.25], [4.53, 4.723, 19.354], [5.839, 3.012, 15.652], [9.823, 4.724, 19.253], [3.44, 6.454, 19.452], [3.571, 8.199, 22.95], [6.236, -0.544, 21.848], [7.351, 1.207, 21.551], [4.823, 4.705, 21.366], [6.236, 6.454, 21.849], [3.442, -0.438, 19.358], [4.866, -0.547, 23.323], [3.543, 2.961, 19.315], [7.682, 2.956, 23.367], [9.738, 8.24, 19.244], [6.039, 2.877, 19.745], [0.685, 2.954, 19.679], [7.348, 8.206, 21.553], [3.345, 4.936, 17.325], [3.571, 1.198, 22.95], [8.828, 1.204, 22.931], [10.12, 6.454, 23.298], [7.68, -0.543, 23.366], [10.077, 4.703, 21.343], [3.57, 4.699, 22.948], [4.823, 8.204, 21.367], [0.702, 6.566, 19.733], [1.987, -0.536, 17.934], [2.423, 6.448, 23.367], [8.76, -0.426, 18.935], [2.423, 2.949, 23.366], [4.867, 6.45, 23.324], [0.991, -0.551, 21.831], [5.85, 4.569, 17.868], [1.946, 6.551, 18.059], [0.991, 2.949, 21.828], [8.4, 4.677, 17.796], [2.423, -0.551, 23.371], [7.284, 2.978, 18.005], [8.828, 4.703, 22.931], [4.918, 4.817, 15.999], [5.936, -0.567, 19.648], [10.122, 2.951, 23.299], [8.691, 6.52, 19.461], [10.119, -0.546, 23.299], [4.867, 2.953, 23.324], [5.984, 6.375, 19.723], [4.824, 1.206, 21.367], [8.703, 2.761, 19.378], [3.205, 8.252, 17.64], [4.62, 8.257, 19.25], [1.673, 6.848, 16.009], [2.106, 1.198, 21.552], [7.23, 6.376, 17.959], [0.991, 6.45, 21.828], [8.827, 8.204, 22.931], [4.872, 1.048, 15.833], [7.35, 4.704, 21.552], [0.696, 4.944, 17.848], [8.518, 2.07, 16.654], [7.681, 6.454, 23.365], [6.236, 2.955, 21.849], [10.076, 8.204, 21.343], [6.007, 1.256, 17.663], [0.749, -0.513, 19.705], [3.539, 3.897, 14.479], [7.116, -0.762, 17.39], [8.59, 7.915, 17.308], [1.919, 3.067, 17.77], [4.463, 6.434, 14.915], [8.756, 6.322, 12.228], [3.293, 8.274, 15.261], [6.583, 6.666, 13.996], [4.945, -0.863, 15.884], [1.615, -0.704, 15.83], [3.386, 1.175, 17.274], [1.621, 5.134, 14.726], [0.664, 1.092, 17.641], [5.938, 7.974, 17.787], [0.463, 1.215, 15.359], [0.638, 8.29, 17.816], [3.959, 1.312, 14.084], [10.237, 8.074, 15.719], [1.116, 3.235, 15.74], [7.8, 2.591, 14.727], [6.962, 0.508, 14.886]]}, "run_times": ["melt and quench of 2 cells with the learned potential PET-MAD, 64 runs (164 atoms): 2,762 to 4,802 s each on 4 vCPUs (AMD EPYC, Intel Xeon).", "r²SCAN relaxation in VASP, 128 runs (164 atoms): 996 to 7,577 s each on 16 vCPUs (AMD EPYC, Intel Xeon).", "HSE06 single point in VASP, 4 runs (164 atoms): 1,537 to 2,194 s each on 16 vCPUs (AMD EPYC, Intel Xeon)."]}